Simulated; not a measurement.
{"formula": "Ca2CoNpO6", "space_group": "P2_1/c", "property": "band gap", "method": {"name": "HSE06, without phonons or spin–orbit coupling", "program": "dft", "known_error": "We have no test on such magnets, and in our tests on four magnetic dioxides of actinides HSE06 missed the measured gap by 0.3 eV on average."}, "notes": ["The least direct gap is taken within one spin.", "Excitations within a partly filled d shell can absorb light far below this gap.", "Spin–orbit coupling, which is left out, splits a partly filled f shell, and may change this gap markedly.", "Coordinates of k are in the reciprocal axes of the conventional cell.", "The remaining notes are on the crystal's structure and ground state.", "A partly filled 5f shell has several states in r²SCAN, and a calculation can end in one that is up to 0.1 eV per atom above the lowest, with another gap and another ranking of the magnetic orders.", "The ground state's moments on neptunium are the spins alone, without the orbital moments that spin–orbit coupling brings. The real moments on neptunium, and their order, may be quite different, or they may vanish.", "r²SCAN puts the filled 5f levels of neptunium too high and the empty ones too low, so the real gap may be much wider than r²SCAN's, as it was by 1.5 to 2 eV in our tests of three dioxides.", "r²SCAN+U can choose the wrong magnetic order, or give one to a crystal that really has none."], "structure": {"cell": {"a": 5.55, "b": 5.738, "c": 9.616, "beta": 124.26}, "sites": [["Ca", "4e", 0.2282, 0.057, 0.7462], ["Co", "2a", 0, 0, 0], ["Np", "2d", 0.5, 0, 0.5], ["O", "4e", 0.1491, 0.1988, 0.4481], ["O", "4e", 0.2422, 0.7062, 0.439], ["O", "4e", 0.3617, 0.0417, 0.2528]], "relaxed_in": "r²SCAN+U (U = 2.3 eV on Co)", "starting_structure": "a calculated one from the Alexandria database"}, "values": {"band_gap_eV": 3.09, "gap_type": "between opposite spins", "valence_top_at": "zone-boundary point k = (0.5, 0.5, −0.5)", "conduction_bottom_at": "zone-boundary point k = (0, 0.5, 0.5)", "least_direct_gap_eV": 3.32, "least_direct_gap_at": "zone-boundary point k = (0, 0.5, 0.5)", "band_gap_with_spin_orbit_eV": null, "sizes_of_the_largest_moments_within_atomic_spheres_μB": {"Co": 2.6, "Np": 1.13}}, "ground_state": {"method": "r²SCAN+U", "program": "dft", "energy_above_hull_meV_per_atom": 7, "band_gap_eV": 2.21, "band_gap_with_spin_orbit_eV": 1.91, "magnetic_order": "ferromagnetic"}, "notes_on_the_results": {"notes": ["The valence top is in the minority spin, and the conduction bottom in the other.", "HSE06 with spin–orbit coupling isn't set up here for magnets. The change that the coupling makes in r²SCAN+U would leave a gap of 2.79 eV, but what it does to this partly filled shell there needn't hold in HSE06."]}, "run_times": {"this_property": ["HSE06 single point with band energies, 2 runs (20 atoms, 36 k-points, bands at 8 k-points, spin-polarised): 8.4 to 9.9 min each on 16 vCPUs (Intel Xeon).", "PBEsol+U single point, 2 runs (20 atoms, 12 k-points, spin-polarised): 8 to 61 s each on 4 vCPUs (AMD EPYC).", "PBEsol+U search for the lowest filling of the orbitals (20 atoms, 12 k-points, spin-polarised, light settings): 4.0 min on 4 vCPUs (AMD EPYC).", "Together these used 5.2 vCPU-hours."]}}